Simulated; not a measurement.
{"formula": "HfTiO4", "space_group": "P-1", "property": "lattice thermal conductivity", "of": {"temperature_K": 600}, "method": {"name": "the phonons' Boltzmann equation with three-phonon, four-phonon and isotope scattering, and wave-like tunnelling between branches, on forces from r²SCAN", "program": "The DFT code, phono3py 4.13 and FourPhonon 1.3, with our own scripts for the force constants", "known_error": "In our test of r²SCAN near 300 K on 7 crystals with such strongly damped phonons, it was typically a factor of 1.4 from the measured value, and mostly too low."}, "notes": ["The conductivity is the ordered model's. Scattering by disorder is left out, so the disordered alloy's may be several times lower, above all where it mixes unlike masses.", "The conductivity is a mean over directions, for the perfect lattice as it is at 0 K, whether or not that survives to this temperature.", "The force constants were fitted to the forces in 142 randomly displaced supercells, with Born charges found by perturbation theory with r²SCAN.", "The strongest bonds set the cubic forces' share, which says little of a loosely held atom.", "The carriers' medians are weighted by the heat that each mode carries, and that of the free path needn't be the product of the other two. These medians follow whichever modes still carry the heat, so more scattering can raise them.", "Branches are counted from the lowest at each wavevector.", "The phonons' mesh has 729 wavevectors, and a listed mode's share of the heat is that of all its equivalent wavevectors together. The modes nearest Γ also stand for the longer waves that the mesh misses, so their shares, and those of the lowest frequencies, depend on the mesh.", "Tunnelling between branches is in the conductivity, and is left out of the shares of the heat and of the medians. Tunnelling isn't calculated again for any figure in grains, with one isotope or without four-phonon scattering.", "The grains' walls are taken to scatter every phonon.", "Wavevectors q are in the reciprocal axes of the conventional cell.", "The values leave out spin–orbit coupling.", "The remaining notes are on the crystal's structure and ground state.", "In a wide-gap oxide of Ti, V, Nb, Ta, Mo or W, the gap in r²SCAN is typically 0 to 15% below the measured edge of absorption, by our tests."], "caution": "Some of these results are doubtful; see the notes after them.", "values": {"conductivity_W_per_m_K": 3.0, "conductivity_by_axis_W_per_m_K": {"a": 3.2, "b": 3.3, "c": 2.5}, "principal_conductivities_W_per_m_K": [2.3, 3.3, 3.4], "isotopically_pure_conductivity_W_per_m_K": 3.0, "conductivity_in_100_nm_grains_W_per_m_K": 2.6, "lattice_thermal_diffusivity_mm2_per_s": 0.86, "isochoric_heat_capacity_MJ_per_m3_K": 3.5, "heat_carriers": {"median_free_path_nm": 8.9, "median_speed_km_per_s": 2.9, "median_lifetime_ps": 2.7, "percent_of_heat_capacity_that_carries_half_the_heat": 0.84}, "frequency_below_which_heat_is_carried_cm-1": {"50%": 72, "90%": 391}, "percent_of_heat_by_frequency_cm-1": {"0 to 100": 65, "100 to 200": 14, "200 to 300": 6, "300 to 400": 5, "400 to 500": 3, "500 to 600": 3, "over 600": 3}, "percent_of_heat_by_branch": {"1": 19, "2": 27, "3": 23, "4": 2, "5": 2, "6": 4, "7 to 36": 24}, "modes_that_carry_the_most_heat": [{"branch": 3, "at": "q = (1/9, 0, 0)", "equivalent_wavevectors": 2, "frequency_cm-1": 53, "speed_km_per_s": 6.7, "lifetime_ps": 12, "percent_of_heat": 3.8}, {"branch": 3, "at": "q = (0, 1/9, 0)", "equivalent_wavevectors": 2, "frequency_cm-1": 51, "speed_km_per_s": 6.6, "lifetime_ps": 9.3, "percent_of_heat": 2.9}, {"branch": 2, "at": "q = (0, 1/9, 0)", "equivalent_wavevectors": 2, "frequency_cm-1": 28, "speed_km_per_s": 3.8, "lifetime_ps": 19, "percent_of_heat": 1.9}, {"branch": 3, "at": "q = (0, 0, 1/9)", "equivalent_wavevectors": 2, "frequency_cm-1": 43, "speed_km_per_s": 6.3, "lifetime_ps": 6.9, "percent_of_heat": 1.8}, {"branch": 2, "at": "q = (0, 1/9, −1/9)", "equivalent_wavevectors": 2, "frequency_cm-1": 39, "speed_km_per_s": 4.3, "lifetime_ps": 15, "percent_of_heat": 1.7}, {"branch": 1, "at": "q = (0, 0, 1/9)", "equivalent_wavevectors": 2, "frequency_cm-1": 18, "speed_km_per_s": 3.9, "lifetime_ps": 15, "percent_of_heat": 1.5}, {"branch": 2, "at": "q = (1/9, 0, 0)", "equivalent_wavevectors": 2, "frequency_cm-1": 27, "speed_km_per_s": 3.5, "lifetime_ps": 16, "percent_of_heat": 1.5}, {"branch": 2, "at": "q = (1/9, 0, 1/9)", "equivalent_wavevectors": 2, "frequency_cm-1": 41, "speed_km_per_s": 3.8, "lifetime_ps": 16, "percent_of_heat": 1.3}], "heat_capacity_weighted_anharmonic_linewidth_percent_of_frequency": 5.0, "cubic_forces_at_classical_thermal_displacements_percent_of_harmonic": 18, "four_phonon_percent_of_heat_carrying_phonons_scattering": 8, "tunnelling_percent_of_conductivity": 23}, "structure": {"cell": {"a": 4.88, "b": 5.021, "c": 5.354, "alpha": 94.65, "beta": 92.22, "gamma": 94.22}, "sites": [["Hf", "2i", 0.0248, 0.2801, 0.2184], ["Ti", "2i", 0.473, 0.2427, 0.6911], ["O", "2i", 0.218, 0.0831, 0.8826], ["O", "2i", 0.2474, 0.5915, 0.0779], ["O", "2i", 0.2557, 0.524, 0.5628], ["O", "2i", 0.291, 0.0434, 0.3849]], "relaxed_in": "r²SCAN", "starting_structure": "an ordered model of a disordered alloy, made by putting other elements into a structure from the Materials Project or the Crystallography Open Database and relaxing it with the learned potential PET-OMat"}, "ground_state": {"method": "r²SCAN", "program": "dft", "energy_above_hull_meV_per_atom": 16, "magnetic_order": "none"}, "notes_on_the_results": {"notes": ["The direction of the lowest principal value lies 24° from c.", "The conductivity would be 7% higher without four-phonon scattering, and 1% lower in the relaxation-time approximation.", "Our own correction for the longest sound waves, which phono3py's mesh samples poorly, gives 11% of the conductivity.", "At 600 K its phonons are strongly damped. Heat then also shifts their frequencies, which is left out, and can change the value by a third or more.", "A separate calculation of its harmonic spectrum, by frozen waves, found no imaginary mode at its own wavevectors."]}, "run_times": {"this_property": ["Drawing of randomly displaced supercells: 2 s on 4 vCPUs (AMD EPYC).", "r²SCAN single point, 54 runs: from 9 s (60 atoms, 2×2×2 k-mesh) to 17 s (60 atoms, 12 k-points) on 16 vCPUs (AMD EPYC), summing to 11 min.", "r²SCAN single point, 92 runs: from 8 s (36 atoms, 2×2×2 k-mesh) to 31 s (60 atoms, 6 k-points) on 4 vCPUs, summing to 28 min.", "r²SCAN DFPT permittivity and Born charges with their ground state (12 atoms, 80 k-points, 80-point k-mesh for the density and further k-points of its own for the field's response): 7 s on 16 vCPUs (AMD EPYC).", "phono3py and FourPhonon, phonon Boltzmann transport with three-phonon scattering and randomly sampled four-phonon processes, after a fit of force constants to given forces (12 atoms, 729 three-phonon q-points): 9.2 min on 16 vCPUs (AMD EPYC).", "Together these used 7.3 vCPU-hours."]}}